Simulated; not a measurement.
{"formula": "LaErO3", "space_group": "Pnma", "property": "infrared spectrum", "method": {"name": "r²SCAN, from the harmonic vibrations at Γ and the Born charges", "program": "our DFT code", "known_error": "In our tests of r²SCAN on 200 measured infrared and Raman lines of 41 crystals, half of the frequencies were within 1.6% and nine in ten within 7%, soft ones worst, but no intensity was compared with a measurement; none of those tests used our PAW files with 4f in the core."}, "notes": ["By symmetry, the optical modes are 7Ag + 5B1g + 7B2g + 5B3g, seen in Raman spectra alone; 9B1u + 7B2u + 9B3u, seen in infrared spectra alone; and 8Au, seen in neither.", "Only a few kinds of bond are examined in naming a mode's motion, so it may also stretch others.", "The lines are at their harmonic, transverse frequencies. Stability away from Γ wasn't calculated. Intensities are areas, averaged over directions and for a mole of the formula as it's written. A relative one has the largest as 100, and is null where symmetry forbids the line. Brackets give the direction of the field that is absorbed. Only the main shares of the kinetic energy are given.", "The remaining notes are on the crystal's structure and ground state.", "Er is calculated as trivalent, with its 4f electrons held in the core, so their moment and levels are left out. Its PAW file is pslibrary's, regenerated with an added f projector that was set by agreement with VASP.", "The gap in r²SCAN is usually too narrow, but the 4f levels that are left out, above all Pr's and Tb's, can really lie inside a wide gap, and make the real one narrower still."], "caution": "Some of these results are doubtful; see the notes after them.", "structure": {"cell": {"a": 6.045, "b": 8.436, "c": 5.848}, "sites": [["La", "4c", 0.0491, 0.25, 0.4851], ["Er", "4a", 0, 0, 0], ["O", "4c", 0.4458, 0.25, 0.6242], ["O", "8d", 0.195, 0.566, 0.6932]], "relaxed_in": "r²SCAN", "starting_structure": "a measured one from the Crystallography Open Database"}, "values": {"infrared_active_lines": 25, "strongest_line_cm-1": 322, "its_intensity_km_per_mol": 747, "total_intensity_km_per_mol": 4597, "highest_polar_longitudinal_frequency_cm-1": 603, "lines": [{"frequency_cm-1": 74, "symmetry": "B2u (∥ b)", "relative_intensity": 26, "raman_active": false, "kinetic_energy": "O 51%, Er 35%", "motion": "stretches La–O"}, {"frequency_cm-1": 74, "symmetry": "B3u (∥ a)", "relative_intensity": 4, "raman_active": false, "kinetic_energy": "La 52%, Er 39%"}, {"frequency_cm-1": 74, "symmetry": "Au", "relative_intensity": null, "raman_active": false, "kinetic_energy": "Er 44%, O 29%, La 27%"}, {"frequency_cm-1": 84, "symmetry": "B1u (∥ c)", "relative_intensity": 3, "raman_active": false, "kinetic_energy": "La 57%, Er 39%"}, {"frequency_cm-1": 95, "symmetry": "B3g", "relative_intensity": null, "raman_active": true, "kinetic_energy": "La 82%, O 18%"}, {"frequency_cm-1": 102, "symmetry": "Ag", "relative_intensity": null, "raman_active": true, "kinetic_energy": "La 86%"}, {"frequency_cm-1": 107, "symmetry": "Au", "relative_intensity": null, "raman_active": false, "kinetic_energy": "Er 59%, La 38%"}, {"frequency_cm-1": 110, "symmetry": "B1g", "relative_intensity": null, "raman_active": true, "kinetic_energy": "La 54%, O 46%"}, {"frequency_cm-1": 112, "symmetry": "Ag", "relative_intensity": null, "raman_active": true, "kinetic_energy": "La 72%, O 28%"}, {"frequency_cm-1": 112, "symmetry": "B2g", "relative_intensity": null, "raman_active": true, "kinetic_energy": "La 98%"}, {"frequency_cm-1": 113, "symmetry": "B2u (∥ b)", "relative_intensity": 10, "raman_active": false, "kinetic_energy": "Er 68%, La 24%"}, {"frequency_cm-1": 119, "symmetry": "Au", "relative_intensity": null, "raman_active": false, "kinetic_energy": "Er 61%, La 32%"}, {"frequency_cm-1": 124, "symmetry": "B1u (∥ c)", "relative_intensity": 33, "raman_active": false, "kinetic_energy": "La 41%, Er 30%, O 29%", "motion": "stretches La–O"}, {"frequency_cm-1": 136, "symmetry": "B3u (∥ a)", "relative_intensity": 22, "raman_active": false, "kinetic_energy": "La 43%, Er 39%, O 18%"}, {"frequency_cm-1": 145, "symmetry": "B3u (∥ a)", "relative_intensity": 0, "raman_active": false, "kinetic_energy": "Er 75%"}, {"frequency_cm-1": 146, "symmetry": "B2g", "relative_intensity": null, "raman_active": true, "kinetic_energy": "La 97%"}, {"frequency_cm-1": 158, "symmetry": "Au", "relative_intensity": null, "raman_active": false, "kinetic_energy": "O 57%, Er 43%"}, {"frequency_cm-1": 158, "symmetry": "B1u (∥ c)", "relative_intensity": 6, "raman_active": false, "kinetic_energy": "Er 91%"}, {"frequency_cm-1": 166, "symmetry": "B2u (∥ b)", "relative_intensity": 19, "raman_active": false, "kinetic_energy": "Er 77%, O 22%"}, {"frequency_cm-1": 171, "symmetry": "B1g", "relative_intensity": null, "raman_active": true, "kinetic_energy": "O 64%, La 36%", "motion": "stretches La–O"}, {"frequency_cm-1": 179, "symmetry": "Au", "relative_intensity": null, "raman_active": false, "kinetic_energy": "Er 85%"}, {"frequency_cm-1": 199, "symmetry": "B2u (∥ b)", "relative_intensity": 13, "raman_active": false, "kinetic_energy": "Er 66%, O 17%, La 17%"}, {"frequency_cm-1": 199, "symmetry": "B1u (∥ c)", "relative_intensity": 37, "raman_active": false, "kinetic_energy": "O 49%, Er 37%"}, {"frequency_cm-1": 207, "symmetry": "B3u (∥ a)", "relative_intensity": 12, "raman_active": false, "kinetic_energy": "Er 43%, O 41%, La 16%"}, {"frequency_cm-1": 208, "symmetry": "Ag", "relative_intensity": null, "raman_active": true, "kinetic_energy": "O 59%, La 41%", "motion": "stretches La–O"}, {"frequency_cm-1": 220, "symmetry": "B1u (∥ c)", "relative_intensity": 24, "raman_active": false, "kinetic_energy": "Er 42%, La 36%, O 21%"}, {"frequency_cm-1": 222, "symmetry": "B3u (∥ a)", "relative_intensity": 98, "raman_active": false, "kinetic_energy": "O 76%, Er 17%", "motion": "stretches La–O"}, {"frequency_cm-1": 244, "symmetry": "B2g", "relative_intensity": null, "raman_active": true, "kinetic_energy": "O 98%", "motion": "stretches La–O"}, {"frequency_cm-1": 246, "symmetry": "B3u (∥ a)", "relative_intensity": 1, "raman_active": false, "kinetic_energy": "O 47%, La 27%, Er 26%"}, {"frequency_cm-1": 256, "symmetry": "B3g", "relative_intensity": null, "raman_active": true, "kinetic_energy": "O 82%, La 18%", "motion": "stretches La–O"}, {"frequency_cm-1": 261, "symmetry": "Ag", "relative_intensity": null, "raman_active": true, "kinetic_energy": "O 99%", "motion": "stretches La–O"}, {"frequency_cm-1": 294, "symmetry": "B1u (∥ c)", "relative_intensity": 0, "raman_active": false, "kinetic_energy": "O 89%"}, {"frequency_cm-1": 297, "symmetry": "Au", "relative_intensity": null, "raman_active": false, "kinetic_energy": "O 95%", "motion": "stretches La–O"}, {"frequency_cm-1": 302, "symmetry": "B2u (∥ b)", "relative_intensity": 97, "raman_active": false, "kinetic_energy": "O 92%", "motion": "stretches La–O"}, {"frequency_cm-1": 317, "symmetry": "B2g", "relative_intensity": null, "raman_active": true, "kinetic_energy": "O 99%", "motion": "stretches La–O"}, {"frequency_cm-1": 322, "symmetry": "B1u (∥ c)", "relative_intensity": 100, "raman_active": false, "kinetic_energy": "O 93%", "motion": "stretches La–O"}, {"frequency_cm-1": 337, "symmetry": "B3u (∥ a)", "relative_intensity": 19, "raman_active": false, "kinetic_energy": "O 94%", "motion": "stretches La–O"}, {"frequency_cm-1": 352, "symmetry": "B1g", "relative_intensity": null, "raman_active": true, "kinetic_energy": "O 92%", "motion": "stretches La–O"}, {"frequency_cm-1": 369, "symmetry": "Ag", "relative_intensity": null, "raman_active": true, "kinetic_energy": "O 100%", "motion": "stretches La–O"}, {"frequency_cm-1": 383, "symmetry": "B2g", "relative_intensity": null, "raman_active": true, "kinetic_energy": "O 99%", "motion": "stretches La–O"}, {"frequency_cm-1": 387, "symmetry": "B3g", "relative_intensity": null, "raman_active": true, "kinetic_energy": "O 100%", "motion": "stretches La–O"}, {"frequency_cm-1": 399, "symmetry": "Au", "relative_intensity": null, "raman_active": false, "kinetic_energy": "O 97%", "motion": "stretches Er–O"}, {"frequency_cm-1": 407, "symmetry": "Ag", "relative_intensity": null, "raman_active": true, "kinetic_energy": "O 100%", "motion": "stretches La–O"}, {"frequency_cm-1": 424, "symmetry": "B2u (∥ b)", "relative_intensity": 15, "raman_active": false, "kinetic_energy": "O 99%", "motion": "stretches Er–O"}, {"frequency_cm-1": 432, "symmetry": "B2u (∥ b)", "relative_intensity": 2, "raman_active": false, "kinetic_energy": "O 97%", "motion": "stretches Er–O"}, {"frequency_cm-1": 440, "symmetry": "B1u (∥ c)", "relative_intensity": 5, "raman_active": false, "kinetic_energy": "O 99%", "motion": "stretches Er–O and La–O"}, {"frequency_cm-1": 441, "symmetry": "B3u (∥ a)", "relative_intensity": 43, "raman_active": false, "kinetic_energy": "O 98%", "motion": "stretches Er–O"}, {"frequency_cm-1": 452, "symmetry": "Au", "relative_intensity": null, "raman_active": false, "kinetic_energy": "O 98%", "motion": "stretches Er–O"}, {"frequency_cm-1": 467, "symmetry": "B3g", "relative_intensity": null, "raman_active": true, "kinetic_energy": "O 100%", "motion": "stretches Er–O"}, {"frequency_cm-1": 475, "symmetry": "B3u (∥ a)", "relative_intensity": 13, "raman_active": false, "kinetic_energy": "O 93%", "motion": "stretches La–O"}, {"frequency_cm-1": 485, "symmetry": "B1u (∥ c)", "relative_intensity": 12, "raman_active": false, "kinetic_energy": "O 98%", "motion": "stretches Er–O and La–O"}, {"frequency_cm-1": 493, "symmetry": "B1g", "relative_intensity": null, "raman_active": true, "kinetic_energy": "O 100%", "motion": "stretches Er–O"}, {"frequency_cm-1": 494, "symmetry": "B2g", "relative_intensity": null, "raman_active": true, "kinetic_energy": "O 100%", "motion": "stretches La–O"}, {"frequency_cm-1": 499, "symmetry": "Ag", "relative_intensity": null, "raman_active": true, "kinetic_energy": "O 100%", "motion": "stretches Er–O"}, {"frequency_cm-1": 573, "symmetry": "B1g", "relative_intensity": null, "raman_active": true, "kinetic_energy": "O 97%", "motion": "stretches Er–O"}, {"frequency_cm-1": 626, "symmetry": "B2g", "relative_intensity": null, "raman_active": true, "kinetic_energy": "O 100%", "motion": "stretches Er–O"}, {"frequency_cm-1": 629, "symmetry": "B3g", "relative_intensity": null, "raman_active": true, "kinetic_energy": "O 100%", "motion": "stretches Er–O"}]}, "ground_state": {"method": "r²SCAN", "program": "our DFT code", "energy_above_hull_meV_per_atom": 4, "magnetic_order_without_4f_moments": "none"}, "notes_on_the_results": {"notes": ["The second strongest line, at 222 cm⁻¹, is 98% as strong as the strongest, so a small error could make them change places.", "The Born charges, as means over directions and each element's atoms, are 4.09 for La, 3.89 for Er and −2.66 for O. A line's dipole needn't follow from the mean Born charges, since their principal values run from −3.15 to −2.06 for O.", "The remaining notes are on the crystal's structure and ground state.", "Learned potentials relaxed some other structures of this formula and put them higher, and DFT didn't calculate them, so one may still be lower."]}, "run_times": {"this_property": ["Our DFT code, r²SCAN DFPT Γ-point phonons, permittivity and Born charges with their ground state (20 atoms, 36 k-points, 144-point k-mesh for the field's response in a reduced basis): 5.7 min on 16 vCPUs (AMD EPYC)."]}}